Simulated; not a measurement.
{"formula": "C5H9Br4FeN2", "space_group": "P2_1", "property": "magnetocrystalline anisotropy and orbital moments", "method": {"name": "r²SCAN with spin–orbit coupling, in the projected form, by second variation, without the spins' canting", "program": "dft", "known_error": "On insulators with first-row d³ or high-spin d⁵ ions in our tests, it missed the measured anisotropy by up to 0.35 meV per magnetic atom. On eight of those in the DFT code, second variation missed by up to 0.13 meV, which was half of that crystal's measured value, and gave the wrong sign for one with a tiny anisotropy. r²SCAN has no unique form for spins that can tilt. On 60 random magnets with small cells, in the DFT code but with older PAW data and coarser k-meshes, the spin–orbit part in its multicollinear form, which we trust less, differed from the projected form's by a median of 21%, and had the other sign for 6."}, "notes": ["The anisotropy is for 0 K, and includes the dipolar energy. We haven't tested the orbital moments against measurements.", "An element's sites are numbered as they come in the structure.", "The remaining notes are on the crystal's structure and ground state.", "Without a U, the gap in r²SCAN+rVV10 of a compound with moments on an open d shell can be several times too narrow.", "r²SCAN+rVV10 can choose the wrong magnetic order, or give one to a crystal that really has none."], "caution": "Some of these results are doubtful; see the notes after them.", "structure": {"cell": {"a": 6.685, "b": 14.053, "c": 6.478, "beta": 90.02}, "sites": [["N", "2a", 0.1226, 0, 0.4085], ["N", "2a", 0.0865, 0.6, 0.4586], ["H", "2a", 0.0289, 0.4751, 0.8778], ["H", "2a", 0.1735, 0.7381, 0.3857], ["H", "2a", 0.1766, 0.059, 0.7101], ["H", "2a", 0.0958, 0.6675, 0.1728], ["H", "2a", 0.3233, 0.8979, 0.5169], ["H", "2a", 0.2743, 0.8955, 0.2459], ["H", "2a", 0.2958, 0.6058, 0.7101], ["H", "2a", 0.3332, 0.6465, 0.2886], ["H", "2a", 0.4294, 0.9854, 0.3509], ["Fe", "2a", 0.2396, 0.3068, 0.2306], ["C", "2a", 0.0276, 0.5128, 0.7332], ["C", "2a", 0.0844, 0.0535, 0.574], ["C", "2a", 0.1594, 0.5757, 0.6499], ["C", "2a", 0.1788, 0.6673, 0.3171], ["C", "2a", 0.2992, 0.9408, 0.3795], ["Br", "2a", 0.1021, 0.8186, 0.8505], ["Br", "2a", 0.2788, 0.2943, 0.5873], ["Br", "2a", 0.3992, 0.4463, 0.1186], ["Br", "2a", 0.369, 0.168, 0.0786]], "relaxed_in": "r²SCAN+rVV10", "starting_structure": "one from the Crystallography Open Database, whose cell is measured, but whose atoms' places may be assumed or poorly refined"}, "values": {"anisotropy_constant_MJ_per_m3": 0.058, "anisotropy_energy_meV_per_magnetic_atom": 0.11, "easy_axis": "[1 0 −0.59]", "hard_axis": "b", "direction_is_clear_of_the_known_error": false, "orbital_moments_μB": {"spins along [1 0 −0.59]": {"Fe": 0.065, "Br1": 0.014, "Br2": 0.017, "Br3": 0.015, "Br4": 0.014}, "spins along [0.55 0 1]": {"Fe": 0.061, "Br1": 0.014, "Br2": 0.014, "Br3": 0.016, "Br4": 0.016}}}, "ground_state": {"method": "r²SCAN+rVV10", "program": "dft", "energy_above_hull_meV_per_atom": 167, "magnetic_order": "antiferromagnetic"}, "notes_on_the_results": {"notes": ["These values belong to the calculated collinear order, which may well not be the real one, and another order would have others. With no atom moved, an order that alternates from cell to cell lies 0.6 meV per Fe lower than the order that the search found.", "In the calculated order, spins are parallel out to 6.68 Å, and opposed in all of the Fe–Fe pairs at 8.28 Å and in all at 8.39 Å. The real crystal's pattern can be another.", "Spin–orbit coupling is added to the collinear state by second variation. In r²SCAN the spin moments within atomic spheres are Fe ±3.77, Br1 ±0.15, Br2 ±0.16, Br3 ±0.15, Br4 ±0.14 μB. Without spin–orbit coupling, and on a rough k-mesh, the gap is about 2.0 eV.", "The easiest direction comes out as [1 0 −0.59]. Spins along [0.55 0 1] cost 0.109 meV per magnetic atom more, and along b, the hardest, 0.223. The barrier between the first two is K = 0.058 MJ/m³. In our tests on insulators semilocal functionals have missed by as much as this K, so which direction is easiest is in some doubt.", "In meV per magnetic atom, the energy along [0.55 0 1] less that along [1 0 −0.59] is made of +0.111 from spin–orbit coupling in second variation and −0.002 from the dipolar fields between the atoms (without a sample's shape). Half the change in each element's spin–orbit energy is N +0.000, H +0.000, Fe +0.088, C +0.000, Br +0.022. That splits what two elements cause together equally between them, and would add up to the first part if second order were exact.", "Orbital moments are means over a site's atoms, projected on orthogonalised (Löwdin) atomic orbitals, in second variation, and positive where parallel to the atom's spin.", "The dipolar part is summed over the spin density of the run without spin–orbit coupling. It leaves out each atom's field on itself, taking an atom to be all the points that lie nearest to it. With touching spheres as the atoms, it would be −0.001 meV per magnetic atom, in place of −0.002.", "In its projected form, r²SCAN sees the spin density only along the direction that is being tested, so a tilt of the spins away from that direction has no exchange field. Symmetry lets the spins cant when they lie along some of these directions. The projected form leaves out the energy of that canting, which can exceed the whole anisotropy, and reverse its sign. Second variation in the multicollinear form, which includes canting but can also give an ion a false anisotropy, above all one of spin ½, would make the whole energy along [0.55 0 1] less that along [1 0 −0.59] +0.103 meV per magnetic atom, in place of +0.109.", "The finest k-mesh has 128 points, with a smearing of 0.05 eV. The directions are compared by their free energies at that smearing. The PAW data and the cutoff, of 561 eV, are the defaults of the DFT code.", "The remaining notes are on the crystal's structure and ground state.", "The crystal's relaxation moved far from the starting structure.", "Its volume ends 7% smaller than in the measured structure from which it began. The calculation leaves out thermal and zero-point expansion."]}, "run_times": {"this_property": ["r²SCAN single point (42 atoms, 16 k-points, spin-polarised): 37 s on 8 vCPUs (Intel Xeon).", "NumPy and SciPy, dipolar sum over the spin density: 47 s on 8 vCPUs (Intel Xeon).", "r²SCAN single point with force-theorem magnetic anisotropy, continued from the converged state, 3 runs (42 atoms, 16 k-points, spin-polarised): from 90 s to 5.7 min (128-point k-mesh for the non-self-consistent bands) on 8 vCPUs (Intel Xeon), summing to 12 min.", "Together these used 1.8 vCPU-hours."]}}